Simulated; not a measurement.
{"property": "XPS core-level shifts at a defect", "host": "In₀.₅Ga₀.₅As, with In and Ga in alternate (001) planes (the real alloy is mostly random)", "formula": "InGaAs2", "space_group": "P-4m2", "defect": "a vacancy of Ga next to an interstitial H", "symbol": "v_Ga–H_i(-2)", "charge": -2, "series": ["Core-level shifts of the host's atoms around an interstitial guest next to a vacancy of Ga in In₀.₅Ga₀.₅As, with In and Ga in alternate (001) planes (the real alloy is mostly random)"], "method": "Every value is calculated by DFT, and not measured, in the plane-wave PAW program VASP 6.6.1. The cell has 216 sites, on a lattice from r²SCAN in our DFT code, with one mean-value k-point, a cutoff of 410 eV, a finer grid for the density than usual and the PAW files As_GW, Ga_GW, H and In. The Ga that gets a hole has Ga_d_GW instead, whose d shell is in the valence, both with the hole and without, but not in the relaxation or the table of atoms. The start is the lowest state of this charge in an earlier search of many sites, shapes and spins, in r²SCAN and HSE06. Its relaxation is in the meta-GGA r²SCAN, as a closed shell. That state's bonds, charges and core levels are used to choose at most three atoms, within 5.5 Å of the defect. On that structure, r²SCAN, the screened hybrid HSE06 and the GGA PBEsol give each one's binding energy as the difference of two total energies (ΔSCF), without and with a whole core hole. Its electron leaves the cell, the valence electrons relax, and the atoms and the other core electrons are held. The hole has no spin, and there is no spin–orbit coupling. Such an energy holds a constant of the PAW file, so only its shift is given, from a reference in the same supercell. Our own code aligns each cell with the perfect one by its far atoms' core levels, and takes out the potential of a charged defect's images, as Kumagai and Oba's point charges (Phys. Rev. B 89, 195205) in the crystal's calculated static permittivity. Bader charges are from critic2, with the smooth valence density summed in the whole density's basins, so they can differ from all-electron ones. The warm-ups start from neutral atoms' density, which in a charged cell draws a harmless warning from VASP's mixer (BRMIX).", "definitions": "A positive shift is to a higher binding energy. It's that between two peaks of one sample, with one Fermi level, in the limit of few defects. A defect that moves the Fermi level also moves all the peaks together, which isn't counted. A charged defect's own potential is counted, with no screening by free carriers or by a nearby defect of the other sign. The initial-state part is from the Kohn–Sham core level in the ground state, and the screening part is the rest, which is negative where the electrons screen the hole better than at the reference. The final state is the one that an SCF with a closed shell reached, and there are no satellites, widths or intensities. Few atoms lie beside a dilute defect, so a shift doesn't show that its peak could be seen. A small v is a vacancy.", "lab_check": "This method missed its lab check, whose mark was a mean miss of 25%. On 36 shifts of a host's atom with one or two known bonds changed, r²SCAN's mean miss was 0.63 eV, or 56% of the measured shifts' mean size (59% in HSE06 and 52% in PBEsol). Of the 34 that were measured at 0.3 eV or more, it gave 33 the right sign and 1 almost no shift, but it gave the smaller shift of Si–H in silicon the wrong sign. All are lines of O, C, Si, Ge or As, so no metal's line was checked, and none was measured at a lone defect in a bulk crystal. They are of the same bond at a surface, at an interface or in a film, where its strain, screening and charge differ. Our shift was too large in 13 of the 14 where our defect was charged (mostly O–H), and too small in 15 of the 22 where it was neutral. On 6 shifts between two forms of a guest, mostly in heavily doped or implanted samples, r²SCAN's mean miss was 2.55 eV (89%), with every sign right. Most of that miss is from two shifts in SiO₂ between forms of opposite charge, which it made about 2.5 times too large.", "known_error": "In our tests in r²SCAN, a cell about twice as large moved 35 shifts at 16 charged defects by a mean 0.02 eV (1.5% of their mean size) and at most 0.08, and 12 shifts at 6 neutral ones by a mean 0.04 eV (6%) and at most 0.15, at a deep defect in silicon. A cutoff of 600 eV with harder PAW files for the light elements moved 20 shifts by a mean 0.01 eV (0.7%). Like atoms' core levels in the perfect cells differ by up to 0.04 eV, and mostly by under 0.01, so a shift of under 0.1 eV means little. Searching 61 defects again, with three times the random moves, found a lower state at 7 of their 183 stable charges (4%).", "notes": ["H has no core level.", "With one k-point, atoms that should be alike beside a deep defect in silicon can differ in their places and shifts, and the most shifted of them is the one given. This host's narrow gap probably gives it the same error.", "This PAW file for As freezes the shallow 3d shell that holds the hole, which can put its shifts off, above all beside O or F. "], "lines": [{"line": "As 3d", "atom": "As2", "which": "an As that is bonded to H, and is on or near a site of its own, 1.5 Å from the nearest part of the defect", "neighbours_in_r²SCAN": "1 H at 1.51 Å, 1 Ga at 2.46 Å and 2 In at 2.62 Å", "Bader_charge_in_r²SCAN_e": -0.29, "against": "the line of As in the perfect crystal", "note": "With the hole the far atoms feel only part of the charge that they do of a hole in the perfect crystal (74% in PBEsol). So some charge may have fallen towards that hole, or another final state may lie close by, and this shift is less sure.", "shift_eV": {"r²SCAN": -0.03, "HSE06": -0.06, "PBEsol": -0.08}, "agreement_between_methods": "The three methods agree that it's within 0.1 eV of zero. They span 0.05 eV.", "parts_in_r²SCAN_eV": {"initial_state": -0.26, "screening": 0.23}, "alignment_and_images_included_in_r²SCAN_eV": -0.34, "reference_sites_in_r²SCAN": [{"neighbours": "2 Ga at 2.48 Å and 2 In at 2.63 Å", "Bader_charge_e": -0.69}]}, {"line": "As 3d", "atom": "As5", "which": "of the As at and around the defect, the one with the largest initial-state shift, which is on or near a site of its own, 2.3 Å from the nearest part of the defect", "neighbours_in_r²SCAN": "1 Ga at 2.42 Å and 2 In at 2.60 Å", "Bader_charge_in_r²SCAN_e": -0.57, "against": "the line of As in the perfect crystal", "shift_eV": {"r²SCAN": -0.99, "HSE06": -1.01, "PBEsol": -0.9}, "agreement_between_methods": "The three methods agree on the sign. They span 0.11 eV, or 11% of their mean size.", "parts_in_r²SCAN_eV": {"initial_state": -0.97, "screening": -0.02}, "alignment_and_images_included_in_r²SCAN_eV": -0.34, "reference_sites_in_r²SCAN": [{"neighbours": "2 Ga at 2.48 Å and 2 In at 2.63 Å", "Bader_charge_e": -0.69}]}, {"line": "Ga 2p", "atom": "Ga17", "which": "of the Ga at and around the defect, the one with the largest initial-state shift, which is on or near a site of its own, 4.1 Å from the nearest part of the defect", "neighbours_in_r²SCAN": "4 As at 2.42 to 2.52 Å", "Bader_charge_in_r²SCAN_e": 0.64, "against": "the line of Ga in the perfect crystal", "shift_eV": {"r²SCAN": -0.6, "HSE06": -0.61, "PBEsol": -0.56}, "agreement_between_methods": "The three methods agree on the sign. They span 0.05 eV, or 8% of their mean size.", "parts_in_r²SCAN_eV": {"initial_state": -0.59, "screening": -0.01}, "alignment_and_images_included_in_r²SCAN_eV": -0.33, "reference_sites_in_r²SCAN": [{"neighbours": "4 As at 2.48 Å", "Bader_charge_e": 0.68}]}], "structure_in_r²SCAN": {"shape": "One H lies between the sites, with 1 As at 1.51 Å. A 4-fold site of Ga is empty, 1.29 Å from the H.", "largest_force_eV_per_Å": 0.03, "triplet_above_the_closed_shell_at_this_structure_and_k_point_eV": 1.13, "nearest_and_most_shifted_atoms": {"columns": "atom, x, y and z (Å from the defect's middle), Bader charge (e), and initial-state shift (eV; As 3d, Ga 2p and In 3d) from its own site in the perfect crystal, or for one of the defect's own atoms from its reference. The initial-state shifts of Ga and In are rough here, with the d shell frozen, which has moved them by up to 0.6 eV, or more than their size", "rows": ["H1 -0.001 -0.571 0.297 -0.16 –", "As2 0.001 -1.776 1.208 -0.29 -0.26", "As3 0.001 2.469 0.868 -0.55 -0.95", "As4 1.925 0.577 -1.463 -0.57 -0.97", "As5 -1.925 0.577 -1.463 -0.57 -0.97", "Ga6 0.001 -3.689 -0.333 +0.68 -0.40", "In7 -2.147 -1.486 2.687 +0.70 -0.31", "In8 2.149 -1.486 2.686 +0.70 -0.31", "In9 2.086 2.537 -3.162 +0.68 -0.53", "In10 -2.085 2.537 -3.162 +0.68 -0.53", "In11 2.096 -1.361 -3.183 +0.68 -0.51", "In12 -2.094 -1.361 -3.183 +0.68 -0.51", "In13 -1.957 2.693 2.553 +0.67 -0.53", "In14 1.959 2.693 2.553 +0.67 -0.53", "Ga15 0.001 4.650 -0.209 +0.65 -0.61", "Ga16 4.104 0.593 -0.412 +0.64 -0.62", "Ga17 -4.104 0.594 -0.412 +0.64 -0.62"]}, "primitive_cell_Å": ["4.1530 0.0000 0.0000", "0.0000 4.1530 0.0000", "0.0000 0.0000 5.9224"], "supercell_matrix": [[3, -3, 0], [3, 3, 0], [0, 0, 3]], "nearest_image_Å": 17.6}, "run_times": ["r²SCAN relaxation in VASP, with core levels and a triplet's single point (216 atoms): 2,476 s on 16 vCPUs (Intel Xeon).", "r²SCAN relaxation of the perfect cell in VASP, with core levels (216 atoms): 1,506 s on 16 vCPUs (AMD EPYC).", "r²SCAN single point in VASP, and its Bader charges in critic2, 2 runs (216 atoms): 931 to 1,212 s each on 16 vCPUs (AMD EPYC, Intel Xeon).", "r²SCAN single points without a core hole and with each, in VASP, from a semilocal warm-up, 4 runs (216 atoms): 770 to 2,098 s each on 16 vCPUs (AMD EPYC).", "HSE06 single point without a core hole, in VASP, from a semilocal warm-up, 4 runs (216 atoms): 1,892 to 3,549 s each on 16 vCPUs (AMD EPYC).", "HSE06 single point with a core hole, in VASP, from a semilocal warm-up, 5 runs (216 atoms): 2,439 to 3,644 s each on 16 vCPUs (AMD EPYC).", "PBEsol single points without a core hole and with each, in VASP, from a semilocal warm-up, 4 runs (216 atoms): 557 to 1,661 s each on 16 vCPUs (AMD EPYC).", "PBEsol single point without a core hole, in VASP, from a semilocal warm-up (216 atoms): 262 s on 16 vCPUs (AMD EPYC)."]}